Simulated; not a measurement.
{"what": "The least recoil energy that knocks MgF₃ off a surface, as in sputtering and in the ion step of plasma atomic layer etching", "surface": "fluorinated MgO(111), with 13.1 bridging F per nm²", "kick": "It's given to the group MgF₃, led by its Mg, with ligands that it shared with its neighbours, along the outward normal. All its atoms get the same velocity, whereas a real collision usually hits one. Of a recoil of the Mg alone, only 30% would be the motion of the group as a whole, so its threshold could be quite different.", "series": "Other records change the material, its ending, the modifier, its coverage, the kicked atoms or the angle.", "method": "Born–Oppenheimer molecular dynamics in plane-wave PAW DFT, with r²SCAN in VASP, a cutoff of 400 eV and no dipole correction. It has Γ alone, Gaussian smearing of 0.08 eV, whose free energy it follows, and the PAW files F, Mg and O.", "search": "The kicked atoms are given one common velocity, and the rest start still, at 0 K. Velocity Verlet moves them on VASP's forces, with no thermostat and a time step that keeps each move under about 0.1 Å. As bonds stretch, the electrons are solved again from spin-polarised starts, and a lower state is taken. A trial near the threshold then goes back to about where that state became the lower. The energy that it still gains is added to the outward motion of the kicked atoms and their ligands. A trial ends once the leading atom has turned back, or has come clear, with whatever it carries, by 2.5 Å more than the covalent radii's sum and at least 4 Å, or by 0.8 Å less once it's over the whole slab and pulled by under 0.2 eV/Å. One that does neither in 1.6 ps or 700 steps, or that nears the slab's next image, counts as not leaving. One that is clear counts as leaving if it has energy to spare. That is its kinetic energy along the normal, less the binding that remains and the numerical drift of the total energy, of which a hot molecule, or one with atoms that weren't kicked, is charged only its rise's share. The binding comes from the slab and the fragment calculated apart, each neutral and as it stands. Kicks are tried until one that takes it off and one that doesn't lie within 6%. That assumes that a stronger kick never does less, which can fail where the atom runs into others or can take them with it. Where that seemed likely, a weaker kick was tried too.", "limits": "This is one site and one direction, and counts only the first flight. What leaves is taken to be neutral, and the electrons stay in their lowest state that was found. Their total spin is free to change, which a real flight may be too quick for, and would then cost more. There are no vibrations, which would spread the threshold, and no spin–orbit coupling, which would lower it for a heavy open-shell atom. It isn't the ion energy at which sputtering begins, since an ion passes on only part of its energy, and that has to be turned outwards.", "check_against_measurements": "Three thresholds in r²SCAN were checked against electron-beam damage. A threshold's largest part is the energy to free an atom, which was checked by 24 elements' cohesive energies, without zero-point or spin–orbit terms. In r²SCAN those are a mean of 0.36 eV (6%) off, and the differences between elements 0.51 eV (25%), of which 94% have the right sign. The three thresholds meet the marks that were set beforehand, and those differences miss theirs, of 20%. Neither check has a surface of this sort, so it's unchecked.", "slab": "Mg₃₆F₂₄O₂₄, over 91 Å². The slab was cut from the bulk crystal, with 3 layers of Mg, of which the lowest is held. Its outer plane is of F. Its back has the same ending, which is held too. Its lattice is r²SCAN+rVV10's, from our DFT code. Its free atoms were relaxed in r²SCAN in VASP, to a largest force of 0.03 eV/Å.", "threshold_in_r²SCAN": {"eV": 18.1, "between_eV": [18.11, 19.11], "found": "where the spare energy vanishes, by interpolation", "the_Mg_leaves_just_above_it_as": "MgF₃", "ratio_to_the_frozen_removal_energy": 1.2}, "doubts": ["Some of these results are doubtful; see the notes after them."], "the_kicked_atoms": {"about": "In r²SCAN, before the kick. Bonds are judged by distance, up to 1.25 times the covalent radii's sum, but none is counted between a compound's cations, and only one for an H on a non-metal. Bader's charges scatter by about 0.1 e between like atoms.", "kicked_mass_Da": 81.3, "depth_of_the_Mg_under_the_highest_atom_Å": 0.96, "bonds_to_the_rest_Å": {"Mg–O": [2.1, 2.1, 2.1], "F–Mg": [1.96, 1.96, 1.96, 1.96, 1.96, 1.96]}, "bonds_within_the_group_Å": {"Mg–F": [1.96, 1.96, 1.96]}, "Bader_charges_e": {"the_kicked_Mg": 1.68, "the_whole_group": -0.9, "mean_of_the_atoms_that_hold_it": {"Mg": 1.68, "O": -1.66}}, "the_slab's_gap_on_these_k_points_eV": 6.27}, "frozen_removal_energy": {"about": "The energy to take the kicked atoms far away with every atom frozen, theirs and the slab's, as single points on the r²SCAN structure. The slab and the free atoms are each neutral, and each the lowest that a few starting spins led to. The other methods start from r²SCAN's electronic states, and only rVV10 has long-range dispersion. Nothing relaxes, so it's more than a desorption energy.", "eV": {"r²SCAN": 15.04, "r²SCAN+rVV10": 15.35, "PBEsol": 13.89, "RPBE": 12.25, "HSE06": 14.92}, "the_methods": "agree that it costs energy", "spread_eV": 3.1, "spread_%_of_r²SCAN's": 20.6, "moments_in_r²SCAN_μB": {"free MgF₃": 1, "the slab that is left": 1.0}}, "trials_in_r²SCAN": [{"kick_eV": 18.11, "outcome": "MgF₃ comes clear, but would fall back", "after_fs": 87, "steps_calculated": 62, "highest_rise_of_the_group's_centre_Å": 3.73, "kinetic_energy_along_the_normal_eV": 3.68, "binding_that_remains_eV": 3.6, "spare_eV": 0.0, "drift_of_the_total_energy_%_of_the_kick": 0.7}, {"kick_eV": 19.11, "outcome": "MgF₃ leaves", "after_fs": 83, "steps_calculated": 62, "highest_rise_of_the_group's_centre_Å": 3.8, "kinetic_energy_along_the_normal_eV": 4.67, "binding_that_remains_eV": 3.46, "spare_eV": 1.1, "drift_of_the_total_energy_%_of_the_kick": 0.8}, {"kick_eV": 21.35, "outcome": "MgF₃ leaves", "after_fs": 75, "steps_calculated": 62, "highest_rise_of_the_group's_centre_Å": 3.9, "kinetic_energy_along_the_normal_eV": 6.93, "binding_that_remains_eV": 3.32, "spare_eV": 3.5, "drift_of_the_total_energy_%_of_the_kick": 0.8}], "the_slowest_flight_that_left": {"about": "In r²SCAN, after the kick of 19.11 eV. The rise, the kinetic energy and the pull are along the normal, for the centre of mass of the kicked atoms with any ligands that hung on them, less any that have broken away. Their moment is that within the PAW spheres, which hold only part of it.", "columns": ["fs", "rise_Å", "kinetic_energy_eV", "the_cell's_potential_energy_eV", "pull_back_eV_per_Å", "moment_μB"], "rows": [[8.02, 0.53, 16.73, 2.36, 7.12, 0.0], [16.02, 1.0, 13.25, 5.38, 6.88, 0.0], [25.92, 1.52, 10.31, 7.11, 4.38, 0.0], [36.05, 2.0, 8.6, 7.45, 2.96, 0.0], [47.77, 2.51, 7.25, 8.22, 2.53, 0.0], [61.13, 3.04, 6.02, 11.82, 2.14, 0.0], [74.6, 3.53, 5.09, 12.96, 1.7, 0.0]], "hardest_pull_eV_per_Å": 7.6, "at_a_rise_of_Å": 0.69, "as_MgF₃_comes_clear": {"angle_from_the_normal_deg": 0, "kinetic_energy_of_its_sideways_motion_eV": 0.0, "kinetic_energy_of_its_rotation_and_vibration_eV": 2.25, "kinetic_energy_of_the_slab_eV": 0.53, "largest_move_of_an_atom_of_the_slab_Å": 0.23}}, "tests_of_the_method": {"The frozen removal energy in r²SCAN on a shifted 2×2 mesh": {"eV": 15.13, "difference_eV": 0.09, "difference_%": 0.6}, "The frozen removal energy in r²SCAN with harder or semicore PAW files at 600 eV": {"eV": 14.81, "difference_eV": -0.23, "difference_%": -1.5}}, "structure": {"about": "In Å, with atoms counted from 0.", "cell": [[10.276, 0.0, 0.0], [-5.138, 8.899, 0.0], [0.0, 0.0, 20.8]], "symbols": ["F", "F", "F", "F", "F", "F", "F", "F", "F", "F", "F", "F", "Mg", "Mg", "Mg", "Mg", "Mg", "Mg", "Mg", "Mg", "Mg", "Mg", "Mg", "Mg", "O", "O", "O", "O", "O", "O", "O", "O", "O", "O", "O", "O", "Mg", "Mg", "Mg", "Mg", "Mg", "Mg", "Mg", "Mg", "Mg", "Mg", "Mg", "Mg", "O", "O", "O", "O", "O", "O", "O", "O", "O", "O", "O", "O", "Mg", "Mg", "Mg", "Mg", "Mg", "Mg", "Mg", "Mg", "Mg", "Mg", "Mg", "Mg", "F", "F", "F", "F", "F", "F", "F", "F", "F", "F", "F", "F"], "positions": [[3.424, 0.003, 2.0], [5.992, 1.486, 2.0], [-1.715, 2.969, 2.0], [0.855, 1.486, 2.0], [3.424, 5.936, 2.0], [8.561, 0.003, 2.0], [-4.283, 7.419, 2.0], [-1.714, 5.936, 2.0], [5.992, 4.452, 2.0], [0.854, 7.419, 2.0], [3.424, 2.969, 2.0], [0.854, 4.452, 2.0], [-0.002, 0.003, 2.96], [7.705, 1.486, 2.961], [2.567, 1.486, 2.961], [5.136, 0.003, 2.961], [-0.002, 5.936, 2.961], [-2.571, 4.452, 2.961], [2.567, 7.419, 2.961], [5.136, 2.969, 2.961], [2.567, 4.452, 2.961], [-0.002, 2.969, 2.961], [-2.57, 7.419, 2.961], [5.136, 5.936, 2.961], [-0.858, 1.486, 4.177], [1.711, 5.936, 4.176], [6.849, 0.003, 4.177], [4.28, 7.419, 4.176], [-0.858, 4.452, 4.177], [-0.858, 7.419, 4.177], [1.711, 0.003, 4.177], [4.28, 1.486, 4.176], [-3.427, 5.936, 4.176], [6.849, 2.969, 4.177], [4.28, 4.452, 4.177], [1.711, 2.969, 4.176], [0.854, 4.452, 5.388], [0.854, 1.486, 5.388], [3.423, 5.936, 5.388], [8.561, 0.003, 5.388], [-1.715, 2.969, 5.388], [-4.284, 7.419, 5.388], [5.992, 4.452, 5.388], [5.992, 1.486, 5.388], [0.854, 7.419, 5.388], [3.423, 2.969, 5.388], [3.423, 0.003, 5.388], [-1.715, 5.936, 5.388], [5.136, 2.969, 6.6], [5.136, 5.936, 6.599], [2.567, 1.486, 6.599], [-0.002, 0.003, 6.599], [2.567, 4.453, 6.599], [-0.002, 2.969, 6.599], [-2.571, 7.419, 6.6], [7.705, 1.486, 6.6], [-0.002, 5.936, 6.6], [2.567, 7.419, 6.599], [5.136, 0.003, 6.6], [-2.571, 4.453, 6.6], [6.848, 2.969, 7.815], [1.71, 2.97, 7.815], [1.71, 0.003, 7.815], [4.279, 7.419, 7.815], [-0.858, 7.419, 7.815], [4.279, 1.486, 7.815], [1.71, 5.936, 7.815], [-0.858, 4.453, 7.815], [6.848, 0.003, 7.816], [-0.858, 1.486, 7.815], [4.279, 4.453, 7.815], [-3.428, 5.936, 7.816], [0.854, 1.486, 8.776], [8.561, 0.003, 8.776], [3.423, 2.97, 8.775], [0.854, 7.419, 8.776], [5.992, 1.486, 8.776], [-1.714, 2.969, 8.776], [3.423, 0.003, 8.776], [5.992, 4.453, 8.776], [-1.715, 5.936, 8.776], [-4.284, 7.419, 8.776], [0.854, 4.453, 8.776], [3.423, 5.936, 8.775]], "held_atoms": [0, 1, 2, 3, 4, 5, 6, 7, 8, 9, 10, 11, 12, 13, 14, 15, 16, 17, 18, 19, 20, 21, 22, 23], "kicked_atoms": [60, 79, 76, 77], "direction_of_the_kick": [0, 0, 1], "moves_of_over_0.2_Å_by_the_end_of_the_trial_at_19.11_eV": {"Mg 40": [-0.06, 0.0, 0.22], "Mg 42": [0.03, -0.05, 0.22], "Mg 43": [0.03, 0.05, 0.22], "Mg 60": [0.0, 0.0, 5.28], "F 76": [0.08, 0.13, 3.17], "F 77": [-0.14, -0.01, 3.17], "F 79": [0.07, -0.13, 3.17]}}, "notes_on_the_results": {"doubts": ["At 19.11 eV, MgF₃ came clear with no moment, though it has an odd number of electrons when neutral. So it's probably an ion there, and the binding that remains, 3.46 eV (18% of the kick), includes the cost of making it neutral. As an ion, it may leave after a weaker kick."]}, "run_times": ["r²SCAN relaxation in VASP (84 atoms): 265 s on 16 vCPUs (AMD EPYC).", "single point in VASP (r²SCAN), 9 runs (80 to 84 atoms): 77 to 734 s each on 16 vCPUs (AMD EPYC, Intel Xeon).", "single points of a free atom or molecule in VASP, in several spin states (r²SCAN), 5 runs (4 atoms): 92 to 1,135 s each on 16 vCPUs (AMD EPYC, Intel Xeon).", "a leg of a r²SCAN trajectory in VASP, 3 runs (84 atoms): 3,016 to 3,999 s each on 16 vCPUs (AMD EPYC, Intel Xeon).", "single points in VASP (r²SCAN, r²SCAN+rVV10, PBEsol, RPBE), 2 runs (80 to 84 atoms): 128 to 379 s each on 16 vCPUs (Intel Xeon).", "single points of a free atom or molecule in VASP, in several spin states (r²SCAN, r²SCAN+rVV10, PBEsol, RPBE) (4 atoms): 624 s on 16 vCPUs (AMD EPYC).", "r²SCAN single point in VASP, with Bader's charges by critic2 (84 atoms): 82 s on 16 vCPUs (AMD EPYC).", "single points in VASP (r²SCAN, HSE06), 2 runs (80 to 84 atoms): 253 to 731 s each on 16 vCPUs (AMD EPYC).", "single points of a free atom or molecule in VASP, in several spin states (r²SCAN, HSE06) (4 atoms): 306 s on 16 vCPUs (AMD EPYC)."]}